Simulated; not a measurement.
{"formula": "BaTiO3", "space_group": "Pm-3m", "property": "Seebeck coefficient against doping and temperature", "of": {"carriers": "holes"}, "method": {"name": "Boltzmann equation at a constant relaxation time, on r²SCAN's bands with spin–orbit coupling", "program": "The DFT code and BoltzTraP2 26.3.1", "known_error": "In our only tests with gaps over 1 eV in r²SCAN, on three oxides and TiCoSb, whose gaps reach 2.2 eV, it fell short of all 14 measured coefficients, typically by a third."}, "notes": ["BoltzTraP2 interpolated the bands from 166 k-points that symmetry leaves distinct, and misses further points near the edges by about 1 meV.", "Each mass is that of one parabolic band with as many holes and the same conductivity or Seebeck coefficient.", "While one sign of carrier conducts, the coefficient depends on how the relaxation time changes with energy, and not on its length. The second set of values has scattering in proportion to the density of states, which in doped crystals missed measurements by more, nearly always falling short, and sometimes had the wrong sign.", "Doping only moves the Fermi level in the static crystal's bands, which is crude at 10²¹ per cm³. Phonon drag and polarons are left out, and whether the crystal can be so doped or so heated isn't calculated.", "The remaining notes are on the crystal's structure and ground state.", "A measured crystal that otherwise matches it is reported with a distortion to a lower symmetry, which the calculated one lacks.", "The crystal lies 9 meV per atom above another structure of this formula, a measured one (COD 9016624) in space group R3m.", "A real form can lie above another if it is made at high pressure or temperature. DFT can also misrank two forms, as r²SCAN puts rutile above anatase, and hcp Co above bcc.", "The gap in r²SCAN is typically 20 to 30% too narrow, by our tests."], "caution": "Some of these results are doubtful; see the notes after them.", "values": {"net_doping_per_cm3": [1e+18, 1e+19, 1e+20, 1e+21], "seebeck_coefficient_microvolt_per_K": {"300 K": [746, 548, 351, 167], "600 K": [826, 628, 430, 235], "900 K": [869, 671, 473, 276]}, "seebeck_coefficient_with_scattering_by_density_of_states_microvolt_per_K": {"300 K": [678, 481, 289, 136], "600 K": [791, 593, 396, 209], "900 K": [839, 641, 443, 248]}, "conductivity_over_relaxation_time_1e18_per_ohm_m_s": {"300 K": [0.014, 0.14, 1.4, 14], "600 K": [0.014, 0.14, 1.4, 14], "900 K": [0.013, 0.13, 1.3, 13]}, "fermi_level_below_the_valence_band_top_eV": {"300 K": [-0.15, -0.09, -0.03, 0.04], "600 K": [-0.37, -0.25, -0.13, 0.01], "900 K": [-0.6, -0.42, -0.24, -0.05]}, "conductivity_mass_in_electron_masses": {"300 K": [2.0, 2.0, 2.0, 2.0], "600 K": [2.0, 2.0, 2.0, 2.1], "900 K": [2.1, 2.1, 2.1, 2.1]}, "seebeck_mass_in_electron_masses": {"300 K": [7.1, 7.1, 7.1, 7.1], "600 K": [6.6, 6.6, 6.6, 6.5], "900 K": [6.1, 6.1, 6.1, 6.0]}, "highest_power_factor_over_relaxation_time_1e10_W_per_m_K2_s": {"300 K": 39, "600 K": 76, "900 K": 100}, "doping_at_that_power_factor_per_cm3": {"300 K": 1e+21, "600 K": 1e+21, "900 K": 1e+21}, "seebeck_coefficient_at_that_power_factor_microvolt_per_K": {"300 K": 167, "600 K": 235, "900 K": 276}, "gap_of_these_bands_eV": 2.16}, "structure": {"cell": {"a": 3.994}, "sites": [["Ba", "1a", 0, 0, 0], ["Ti", "1b", 0.5, 0.5, 0.5], ["O", "3c", 0, 0.5, 0.5]], "relaxed_in": "r²SCAN", "starting_structure": "a calculated one from the Materials Project"}, "ground_state": {"method": "r²SCAN", "program": "dft", "energy_above_hull_meV_per_atom": 9, "magnetic_order": "none"}, "notes_on_the_results": {"notes": ["The bands have a gap of 2.16 eV, against a gap of 2.17 eV without spin–orbit coupling.", "Within 0.3 eV of their top, the valence bands have maxima at R (one valley, shared by 2 bands), at R (one valley, 0.02 eV lower), at Γ (one valley, shared by 2 bands, 0.07 eV lower) and at Γ (one valley, 0.20 eV lower). Valleys with a barrier of under 15 meV between them count as one.", "The highest power factor is sought among the dopings of 10¹⁷ to 10²¹ per cm³ that give the coefficient the carriers' own sign, and leave the Fermi level within 0.5 eV of the gap. At 300, 600 and 900 K it is still rising at one of those limits."]}, "run_times": {"this_property": ["r²SCAN+SOC single point with band energies, 2 runs (5 atoms, 128 k-points): 16 s (bands at 38 k-points) and 18 s (bands at 40 k-points) on 4 vCPUs.", "r²SCAN+SOC single point with band energies (5 atoms, 128 k-points, bands at 124 k-points): 12 s on 16 vCPUs (AMD EPYC).", "BoltzTraP2, band interpolation and Boltzmann transport (5 atoms, 9 bands, 166 irreducible k-points): 11 s on 4 vCPUs (AMD EPYC).", "BoltzTraP2, band interpolation and search for valleys (5 atoms, 9 bands, 166 irreducible k-points): 6 s on 4 vCPUs (AMD EPYC).", "Together these used 6.6 vCPU-minutes."]}}